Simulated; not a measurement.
{"formula": "CuGeO3", "space_group": "Pmma", "property": "vacancy", "of": {"defect": "Ge vacancy", "charge": 0}, "method": {"name": "r²SCAN+rVV10 supercell, relaxed in a fixed cell", "program": "our DFT code", "known_error": "In 25 pure metals the vacancy's energy was 0.3 eV from the measured one on average and up to 1.1 eV off, and five vacancies other than O's in compounds with a gap were 0.2 to 1.1 eV too low; no alloy or metallic compound was checked, and of magnetic compounds only two oxides, whose O vacancies were 0.3 and 0.9 eV too high."}, "notes": ["Those differ slightly, which adds to the error of any difference between the runs, and can by itself fail a check.", "It is in an antiferromagnetic supercell of 80 atoms that repeats every 10.1 Å.", "In the compound the chemical potential of Ge is at most its element's, and wherever it is lower, the vacancy costs less by as much.", "Only the neutral defect was calculated, though in a crystal with a gap a charged one may cost less.", "The remaining notes are on the crystal's structure and ground state.", "Without a U, the gap in r²SCAN+rVV10 of a compound with moments on an open d shell can be several times too narrow.", "r²SCAN+rVV10 can choose the wrong magnetic order, or give one to a crystal that really has none."], "caution": "Some of these results are doubtful; see the notes after them.", "structure": {"cell": {"a": 8.23, "b": 2.947, "c": 4.819}, "sites": [["Cu", "2a", 0, 0, 0], ["Ge", "2f", 0.25, 0.5, 0.4337], ["O", "2e", 0.25, 0, 0.6403], ["O", "4j", 0.0776, 0.5, 0.2222]], "relaxed_in": "r²SCAN+rVV10", "starting_structure": "a measured one from the Crystallography Open Database"}, "values": {"formation_energy_with_its_atom_put_in_its_element_eV": 7.92, "the_same_with_no_atom_moved_eV": 10.77, "element_as": "Ge (space group Fd-3m)", "change_of_net_moment_muB": null}, "ground_state": {"method": "r²SCAN+rVV10", "program": "our DFT code", "energy_above_hull_meV_per_atom": 61, "magnetic_order": "antiferromagnetic"}, "notes_on_the_results": {"notes": ["Relaxing moves the nearest atoms: 4 O by between 0.21 Å inwards and 0.43 Å outwards. The distances that shorten by 0.4 Å or more, to under 3.6 Å, are 2 Cu–O from 2.69 to 2.03 Å, 1 O–O from 2.84 to 1.37 Å, 2 Cu–O from 2.69 to 2.19 Å, 2 Cu–Ge from 3.72 to 3.20 Å, 2 Cu–Ge from 3.72 to 3.31 Å, 4 Cu–O from 3.92 to 3.01 Å and 14 more, which may include new bonds.", "It has a net moment of 0.45 μB. This cell's electrons don't divide between the spins in whole numbers, as a lone defect's would, so its moment is unsure. The crystal's gap in r²SCAN+rVV10 is 1.65 eV, and the vacancy leaves 2.0 empty states in it, about 0.4 eV above the valence band, and 4.0 empty states in it, about 1.3 eV above the valence band. Further empty levels lie down to about 0.1 eV under the conduction band, and its filled levels lie up to about 0.3 eV above the valence band.", "Many real oxides, nitrides and halides trap a hole on one or two anions beside a cation's vacancy, and a functional without exact exchange tends to spread it. So such a vacancy's empty levels may lie much deeper in the gap, and nothing here shows that it is a shallow acceptor.", "A learned potential (PET-OMat) gave DFT its first guess, and found no other low minimum by pushing the atoms around this vacancy. Five further starting structures for DFT had a new bond or two between the vacancy's anions. Those gave no clearly lower form. Also relaxed: the same site from the undistorted crystal, 0.65 eV higher (its largest move is O's 0.51 Å, its shortest new contact is Cu–O at 2.05 Å and its highest filled level lies about 0.3 eV above the valence band); the same site from a starting structure with bonded anions, 1.74 eV higher (its largest move is O's 0.96 Å, its shortest new contact is O–O at 1.49 Å and its highest filled level lies about 0.4 eV above the valence band); the same site from a starting structure with bonded anions, 2.77 eV higher (its largest move is O's 0.94 Å, its shortest new contact is O–O at 1.51 Å and its highest filled level lies about 0.4 eV above the valence band).", "The remaining notes are on the crystal's structure and ground state.", "An estimate puts this formula's other structure higher. It rests on a stored DFT result in VASP's r²SCAN+rVV10, shifted by a fit to the scale of our DFT code's r²SCAN+rVV10. Only the shift depends on a structure that a learned potential relaxed."]}, "run_times": {"this_property": ["The learned potential PET-OMat, relaxations of a supercell with a vacancy (79 atoms, 1 defect position): 3.5 min on 16 vCPUs (AMD EPYC).", "Our DFT code, r²SCAN+rVV10 relaxation in a fixed cell (79 atoms, 9 k-points, spin-polarised, 6 steps): 20 min on 16 vCPUs (AMD EPYC).", "Our DFT code, r²SCAN+rVV10 single point, 8 runs (spin-polarised): from 9 s (20 atoms, 108 k-points) to 2.5 min (79 atoms, 3×3×3 k-mesh) on 16 vCPUs (AMD EPYC), summing to 10 min.", "Our DFT code, r²SCAN+rVV10 single point (20 atoms, 36 k-points, spin-polarised): 9 s on 4 vCPUs (AMD EPYC).", "Our DFT code, r²SCAN+rVV10 relaxation in a fixed cell, 8 runs (9 k-points, spin-polarised): from 93 s (79 atoms, 9 steps) to 5.2 min (79 atoms, 14 steps) on 16 vCPUs (AMD EPYC), summing to 26 min.", "Our DFT code, r²SCAN+rVV10 single point (79 atoms, 9 k-points, spin-polarised): 16 min on 32 vCPUs (AMD EPYC).", "Together these used 24 vCPU-hours.", "Its runs, timed or not, include those on the perfect crystal, but not any shared ones behind its element's energy."]}}